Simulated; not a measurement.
{"formula": "Y4C3", "space_group": "I-43d", "property": "Bader charges", "method": {"name": "r²SCAN, with Bader's analysis of the density", "program": "our DFT code", "known_error": "In our tests on over 100 crystals, our DFT code's and VASP's mean charges of an element differed by 0.01 e in the median, and by about 0.3 e at most, in perchlorates, where our DFT code's match a calculation with all the electrons."}, "notes": ["A Bader charge is not an oxidation state: in a salt it's usually smaller, and in an alloy it also counts how the atoms share the space.", "Our own script averages the atoms' charges, and gives any maximum of the density on a bond between two like atoms of a non-metal or metalloid to those atoms.", "The remaining notes are on the crystal's structure and ground state.", "In an intermetallic compound, boride, carbide or silicide of a transition metal, the gap in r²SCAN can be too wide as well as too narrow."], "structure": {"cell": {"a": 7.879}, "sites": [["Y", "16c", 0.0447, 0.0447, 0.0447], ["C", "12a", 0.375, 0, 0.25]], "relaxed_in": "r²SCAN", "starting_structure": "a calculated one from the Alexandria database"}, "values": {"mean_charges_e": {"Y": 1.71, "C": -2.28}, "mean_basin_volumes_Å3": {"Y": 15.0, "C": 20.7}}, "ground_state": {"method": "r²SCAN", "program": "our DFT code", "energy_above_hull_meV_per_atom": 52, "magnetic_order": "none"}, "run_times": {"this_property": ["Our DFT code, r²SCAN single point with Bader charges (14 atoms, 6×6×6 k-mesh): 14 s on 4 vCPUs (AMD EPYC)."]}}